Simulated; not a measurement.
{"formula": "Ta2Se3", "space_group": "P2_1/m", "property": "band gap", "method": {"name": "HSE06, without phonons or spin–orbit coupling, but for the values that name the coupling", "program": "dft", "known_error": "In our tests HSE06 closed several narrow gaps, of up to 0.3 eV, and an optical one of 0.75 eV. A zero can also be false where the real crystal has a lower symmetry."}, "notes": ["The calculation keeps the crystal's symmetry, so it could miss a gap that needs orbitals or charges to order, or atoms to pair.", "The remaining notes are on the crystal's structure and ground state.", "A real form can lie above another if it is made at high pressure or temperature. DFT can also misrank two forms, as r²SCAN puts rutile above anatase, and hcp Co above bcc."], "caution": "The crystal's structure or ground state is in some doubt; see the notes after the results.", "values": {"band_gap_eV": 0.0, "band_gap_with_spin_orbit_eV": 0.0}, "structure": {"cell": {"a": 6.608, "b": 3.426, "c": 9.281, "beta": 104.53}, "sites": [["Ta", "2e", 0.114, 0.25, 0.1331], ["Ta", "2e", 0.3245, 0.25, 0.5008], ["Se", "2e", 0.525, 0.25, 0.2953], ["Se", "2e", 0.7289, 0.25, 0.0125], ["Se", "2e", 0.9667, 0.25, 0.6579]], "relaxed_in": "r²SCAN", "starting_structure": "a calculated one from the Materials Project"}, "ground_state": {"method": "r²SCAN", "program": "dft", "energy_above_hull_meV_per_atom": 19, "band_gap_eV": 0.0, "band_gap_with_spin_orbit_eV": 0.0, "magnetic_order": "none"}, "notes_on_the_results": {"notes": ["When HSE06 is made self-consistent with spin–orbit coupling, there is still no gap.", "The remaining notes are on the crystal's structure and ground state.", "Another structure of this formula, one built by analogy with a form of Nb₂Te₃, in space group C2/m, lies 6 meV per atom below the crystal."]}, "run_times": {"this_property": ["HSE06 single point with band energies (10 atoms, 80 k-points, bands at 11 k-points): 3.4 min on 16 vCPUs (Intel Xeon).", "HSE06 single point (10 atoms, 80 k-points): 47 s on 16 vCPUs (AMD EPYC).", "r²SCAN+SOC single point with band energies (10 atoms, 140 k-points, with a search for the band edges): 15 min on 16 vCPUs (AMD EPYC).", "HSE06+SOC single point with band energies (10 atoms, 80 k-points, bands at 5 k-points): 11 min on 32 vCPUs (AMD EPYC).", "Together these used 11 vCPU-hours."]}}